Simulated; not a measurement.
{"formula": "Ba6AuAs2", "space_group": "C2/m", "property": "magnetic moments under pressure", "method": {"name": "r²SCAN+rVV10, from cells of slightly less and more volume with the shape and atoms relaxed, at 0 K", "program": "dft", "known_error": "In our tests of r²SCAN on three strongly magnetic metals, the net moment's fall with pressure was within 12% of the measured one in two of them, but three times too small in YFe₂, and in 29 crystals whose d ln m/d ln V was 1 or more, another meta-GGA found no magnetic order in half, and typically differed by a factor of two in the rest."}, "notes": ["Its molecules, chains or layers are only weakly bound to one another, so the modulus, and any slope per GPa, is rough.", "The values leave out spin–orbit coupling.", "The remaining notes are on the crystal's structure and ground state.", "r²SCAN+rVV10 can give a metal moments that are too large, or that the real one lacks, and can choose the wrong order."], "structure": {"cell": {"a": 20.62, "b": 4.743, "c": 9.327, "beta": 102.48}, "sites": [["Ba", "4i", 0.1618, 0, 0.0987], ["Ba", "4i", 0.1733, 0, 0.5785], ["Ba", "4i", 0.4946, 0, 0.7502], ["Au", "2a", 0, 0, 0], ["As", "4i", 0.3357, 0, 0.662]], "relaxed_in": "r²SCAN+rVV10", "starting_structure": "a calculated one from the Alexandria database"}, "values": {"log_moment_slope_with_log_volume": -0.85, "hydrostatic_bulk_modulus_GPa": 12.6}, "ground_state": {"method": "r²SCAN+rVV10", "program": "dft", "energy_above_hull_meV_per_atom": 69, "magnetic_order": "antiferromagnetic"}, "notes_on_the_results": {"notes": ["With 2% less and more volume (steps of 0.02 in ln V), and the shape and atoms relaxed, in the same magnetic order, the pressure changes by +0.26 and −0.24 GPa, which is a bulk modulus of 12.6 GPa. Each 1% of volume changes a by 0.42%, b by 0.19% and c by 0.47%, and the angles too.", "The integral of the spin density's size, which is 0.26 μB per atom, changes by +1.42% when squeezed and by −2.00% when stretched, so d ln m/d ln V is −0.85."]}, "run_times": {"this_property": ["r²SCAN+rVV10 relaxation in a fixed cell, 7 runs (18 atoms, 120 k-points, spin-polarised): from 63 s (1 step) to 6.1 min (4 steps) on 16 vCPUs, summing to 23 min."]}}